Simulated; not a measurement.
{"material": "amorphous Zr₄₁Si₂₆Al₂₃Hf₁₀ oxide", "family": "amorphous high-κ oxides", "design": {"base": "Zr", "second": "Hf", "second_percent": 10, "third": "Al", "third_percent": 23, "fourth": "Si", "fourth_percent": 26, "nitrogen": 0}, "nominal_atomic_percent": {"Al": 7.97, "Hf": 3.47, "O": 65.34, "Si": 9.01, "Zr": 14.21}, "method": "One cell of this glass, which learned potentials quenched from the melt and DFT then relaxed. One cell's values scatter about the glass's. Springs kept the hot anions from pairing. So fast a quench leaves more disorder than a real glass has, and the composition may really crystallise or unmix. VASP then calculated the cells in r²SCAN+rVV10 at one k-point, without spin. A cell counts as relaxed if no force is over 0.15 eV/Å. A learned potential proposes how the ions follow a strain or a field, and directions in which it slides are pinned. That can leave one cell's modulus a fifth too high. The moduli are Voigt's averages, an upper bound. Neighbours are counted within 1.32 times the cation's usual distance to its three nearest anions, and their means are over the cations. The mean bond length averages each kind of bond's median. The formation energy is from the elements' crystals and molecules, whose runs had their own cutoff and k-meshes, with no correction. The electrons' responses are plain r²SCAN's. The spectrum is of independent electrons on a finer mesh, with the empty bands raised by HSE06's shift. Tauc's line is fitted where α is 30,000 to 200,000 per cm, and no gap is given where it ends well below the cells' lowest transitions. The index is at 633 nm, from ε∞ in a finite field, with that spectrum's dispersion.", "check_against_measurements": {"summary": "Against measurements on dense films and bulk glasses of oxides and oxynitrides, this method's mean error, and its root-mean-square error in a change, were: density 1% low and 5% (45 cases); Young's modulus 18% low and 21% (29 cases); index 1% high and 3% (34 cases); dielectric constant κ 3% low and 37% (76 cases); Tauc gap 13% low and 23% (31 cases, and 1 with no value). Over amorphous materials of all sorts, they were 1% high and 2% for 50 bond lengths, and 1% high and 13% for 53 coordination numbers. No formation energy or thermal conductivity was compared.", "properties": {"density": {"bar": "met", "least_change_taken_as_resolved": "12%"}, "Young's modulus": {"bar": "missed, with an error in a change of 21% (23% among films), against a bar of 11% and 64% for predicting no change", "least_change_taken_as_resolved": "26%"}, "refractive index": {"bar": "missed, with an error in a change of 4.1% among films, against a bar of 3.5% and 19% for predicting no change", "least_change_taken_as_resolved": "7%"}, "dielectric constant κ": {"bar": "missed, with an error in a change of 37% (45% among films), against a bar of 15% and 90% for predicting no change", "least_change_taken_as_resolved": "57%"}, "Tauc gap": {"bar": "missed, with an error in a change of 23%, against a bar of 9% and 39% for predicting no change", "least_change_taken_as_resolved": "26%"}, "mean bond length": {"bar": "missed, with an error in a change of 2.7% among films, against a bar of 2% and 22% for predicting no change", "least_change_taken_as_resolved": "4%"}, "mean coordination number": {"bar": "missed, with an error in a change of 13% (15% among films), against a bar of 10% and 69% for predicting no change", "least_change_taken_as_resolved": "17%"}}}, "known_limit": "In the comparison with measurements, five of nine films with much La or Zr had a calculated κ of 1.6 to 1.8 times the measured one, though two of LaLuO₃ had a third too little. So a rise in κ that comes from adding either may not be real.", "atoms_in_the_cell": {"Al": 8, "Hf": 4, "O": 66, "Si": 9, "Zr": 14}, "density_g_per_cm3": 4.482, "youngs_modulus_gpa": 109.773, "mean_coordination": 5.286, "mean_bond_length_angstrom": 1.958, "formation_energy_ev_per_atom": -3.347, "bulk_modulus_gpa": 83.374, "shear_modulus_gpa": 42.861, "failures": [], "structure_from_the_learned_potential": {"cubic_cell_side_angstrom": 10.943, "positions_angstrom": {"Al": [[1.066, 0.059, 8.735], [6.411, 3.866, 3.326], [3.451, 8.41, 2.745], [4.179, 2.037, 4.897], [8.102, 6.563, 7.076], [5.882, 10.917, 3.217], [2.156, 9.444, 0.276], [1.782, 2.13, 5.736]], "Hf": [[4.38, 9.723, 8.419], [10.834, 6.959, 9.383], [5.358, 9.004, 0.405], [10.763, 5.066, 6.51]], "O": [[6.58, 0.343, 4.787], [10.125, 3.808, 4.902], [5.268, 3.382, 4.724], [1.077, 0.663, 4.966], [5.202, 9.343, 6.642], [6.672, 5.628, 3.701], [6.472, 10.579, 10.754], [7.912, 8.288, 7.523], [9.676, 6.289, 7.948], [8.008, 3.955, 2.354], [1.246, 5.673, 8.054], [7.962, 10.832, 7.933], [2.264, 8.246, 5.742], [1.865, 7.767, 10.608], [4.528, 7.461, 3.89], [10.754, 2.412, 10.768], [2.306, 10.077, 7.792], [8.931, 1.9, 6.425], [7.67, 3.563, 4.783], [4.264, 0.619, 3.827], [7.545, 4.715, 7.689], [3.429, 1.766, 1.404], [9.182, 10.229, 5.484], [2.503, 9.837, 1.981], [10.246, 9.822, 2.044], [0.51, 1.062, 2.242], [8.121, 2.241, 8.835], [5.834, 8.575, 9.361], [10.431, 0.782, 8.374], [8.523, 1.536, 0.935], [1.025, 3.289, 6.833], [5.11, 9.383, 2.466], [10.458, 4.752, 2.043], [8.287, 4.384, 10.266], [6.046, 1.139, 1.732], [4.864, 3.921, 7.935], [3.431, 1.913, 6.501], [2.59, 2.572, 4.184], [9.186, 7.991, 10.019], [8.947, 5.983, 5.618], [2.042, 5.617, 1.133], [5.03, 2.43, 10.46], [3.866, 6.116, 10.027], [6.788, 8.397, 4.772], [0.68, 6.236, 5.167], [6.992, 7.931, 0.98], [10.673, 7.07, 0.843], [0.592, 8.321, 8.058], [3.959, 7.531, 1.213], [0.869, 10.374, 10.413], [5.328, 3.578, 1.991], [2.039, 7.509, 3.234], [0.133, 5.037, 10.419], [3.68, 9.762, 10.402], [1.999, 1.515, 8.957], [8.769, 10.248, 0.052], [5.0, 0.568, 8.37], [4.046, 5.649, 6.293], [0.084, 8.779, 4.434], [6.372, 6.479, 6.491], [7.507, 10.255, 2.341], [9.291, 1.51, 3.843], [8.655, 7.157, 2.856], [3.348, 7.746, 7.88], [2.671, 3.856, 9.304], [9.947, 3.83, 8.182]], "Si": [[2.948, 6.662, 0.264], [1.993, 8.515, 7.325], [1.185, 7.658, 4.56], [4.941, 2.305, 1.11], [7.449, 0.258, 1.002], [8.997, 2.584, 4.959], [0.425, 5.61, 1.005], [8.414, 3.847, 8.744], [8.936, 1.199, 7.869]], "Zr": [[9.128, 8.38, 1.243], [7.772, 9.258, 9.26], [3.283, 5.468, 8.227], [5.856, 4.528, 6.335], [2.422, 0.984, 2.865], [6.527, 7.55, 3.062], [8.896, 5.303, 3.747], [7.357, 9.954, 5.967], [0.802, 3.246, 9.059], [9.188, 3.499, 0.818], [3.999, 2.227, 8.733], [4.781, 7.559, 5.837], [10.443, 0.498, 0.656], [10.437, 10.688, 4.053]]}}, "structure_relaxed_by_dft": {"cubic_cell_side_angstrom": 10.921, "positions_angstrom": {"Al": [[1.065, 0.059, 8.707], [6.385, 3.863, 3.326], [3.435, 8.394, 2.73], [4.177, 1.997, 4.898], [8.09, 6.561, 7.072], [5.868, 10.889, 3.211], [2.139, 9.411, 0.267], [1.773, 2.122, 5.732]], "Hf": [[4.363, 9.708, 8.389], [10.825, 6.942, 9.375], [5.334, 8.984, 0.391], [10.747, 5.058, 6.51]], "O": [[6.551, 0.368, 4.785], [10.113, 3.789, 4.905], [5.263, 3.34, 4.717], [1.043, 0.664, 4.976], [5.2, 9.332, 6.621], [6.638, 5.617, 3.73], [6.45, 10.568, 10.737], [7.907, 8.281, 7.509], [9.655, 6.277, 7.947], [7.982, 3.957, 2.356], [1.248, 5.672, 8.036], [7.923, 10.815, 7.929], [2.257, 8.226, 5.708], [1.864, 7.728, 10.567], [4.506, 7.449, 3.867], [10.724, 2.412, 10.744], [2.301, 10.067, 7.749], [8.906, 1.894, 6.429], [7.657, 3.57, 4.792], [4.241, 0.587, 3.813], [7.533, 4.706, 7.679], [3.42, 1.764, 1.377], [9.147, 10.217, 5.483], [2.49, 9.814, 1.965], [10.225, 9.81, 2.032], [0.502, 1.072, 2.223], [8.107, 2.249, 8.847], [5.816, 8.565, 9.336], [10.396, 0.762, 8.375], [8.503, 1.539, 0.937], [1.04, 3.291, 6.835], [5.099, 9.367, 2.446], [10.453, 4.728, 2.055], [8.293, 4.418, 10.262], [6.033, 1.146, 1.737], [4.867, 3.901, 7.888], [3.417, 1.882, 6.494], [2.59, 2.545, 4.18], [9.184, 7.977, 10.009], [8.929, 5.97, 5.62], [2.069, 5.584, 1.137], [5.052, 2.437, 10.43], [3.881, 6.096, 9.99], [6.77, 8.384, 4.756], [0.667, 6.21, 5.131], [6.978, 7.915, 0.966], [10.67, 7.054, 0.872], [0.582, 8.309, 8.035], [3.951, 7.523, 1.2], [0.865, 10.341, 10.378], [5.305, 3.589, 1.988], [2.016, 7.493, 3.2], [0.166, 5.035, 10.404], [3.658, 9.738, 10.366], [1.997, 1.509, 8.957], [8.745, 10.227, 0.054], [5.013, 0.566, 8.359], [4.051, 5.642, 6.254], [0.061, 8.752, 4.424], [6.364, 6.478, 6.49], [7.492, 10.231, 2.348], [9.25, 1.505, 3.831], [8.626, 7.135, 2.849], [3.34, 7.736, 7.848], [2.686, 3.854, 9.275], [9.938, 3.821, 8.172]], "Si": [[2.958, 6.629, 0.252], [1.979, 8.501, 7.293], [1.171, 7.634, 4.535], [4.935, 2.313, 1.102], [7.427, 0.268, 1.009], [8.976, 2.575, 4.962], [0.448, 5.595, 1.025], [8.407, 3.857, 8.744], [8.904, 1.198, 7.874]], "Zr": [[9.108, 8.351, 1.244], [7.757, 9.236, 9.253], [3.29, 5.457, 8.186], [5.879, 4.517, 6.302], [2.409, 0.987, 2.843], [6.505, 7.533, 3.044], [8.888, 5.29, 3.754], [7.318, 9.942, 5.965], [0.813, 3.249, 9.066], [9.17, 3.498, 0.833], [4.005, 2.224, 8.712], [4.773, 7.544, 5.813], [10.42, 0.492, 0.634], [10.399, 10.666, 4.049]]}}, "run_times": ["melt and quench on the learned potential PET-MAD-S 1.6 (with VASP's single points, to correct its pressure), 6 runs (98 to 101 atoms): 3,612 to 5,515 s each on 4 vCPUs (AMD EPYC, Intel Xeon).", "r²SCAN+rVV10 relaxation in VASP, 6 runs (98 to 101 atoms): 318 to 1,046 s each on 16 vCPUs (AMD EPYC, Intel Xeon).", "r²SCAN response to a field in VASP, 4 runs (98 to 101 atoms): 910 to 2,327 s each on 16 vCPUs (AMD EPYC, Intel Xeon).", "r²SCAN+rVV10 force constants in VASP, 4 runs (98 to 101 atoms): 573 to 801 s each on 16 vCPUs (AMD EPYC, Intel Xeon).", "r²SCAN+rVV10 elastic constants in VASP, 5 runs (98 to 101 atoms): 697 to 1,769 s each on 16 vCPUs (AMD EPYC).", "HSE06 levels in VASP, 4 runs (98 to 101 atoms): 172 to 358 s each on 16 vCPUs (AMD EPYC).", "r²SCAN optical spectrum in VASP, 4 runs (98 to 101 atoms): 626 to 1,014 s each on 16 vCPUs (AMD EPYC).", "r²SCAN+rVV10 elastic constants in VASP, with no result: 1,217 s on 16 vCPUs (Intel Xeon)."]}